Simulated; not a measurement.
{"formula": "TlBaPuCl6", "space_group": "Cc", "property": "Bader charges", "method": {"name": "r²SCAN+U (U = 1 eV on Pu), with Bader's analysis of the density", "program": "our DFT code", "known_error": "In our tests on over 100 crystals, our DFT code's and VASP's mean charges of an element differed by 0.01 e in the median, and by about 0.3 e at most, in perchlorates, where our DFT code's match a calculation with all the electrons."}, "notes": ["A Bader charge is not an oxidation state: in a salt it's usually smaller, and in an alloy it also counts how the atoms share the space.", "Our own script averages the atoms' charges, and gives any maximum of the density on a bond between two like atoms of a non-metal or metalloid to those atoms.", "The values leave out spin–orbit coupling.", "The remaining notes are on the crystal's structure and ground state.", "An order of f orbitals can distort a crystal far more here than it really does.", "With spin–orbit coupling a gap in r²SCAN+U is usually too narrow, so it needn't be nearer the real one than the gap without.", "r²SCAN+U can choose the wrong magnetic order, or give one to a crystal that really has none."], "caution": "The crystal's structure or ground state is in some doubt; see the notes after the results.", "values": {"mean_charges_e": {"Tl": 0.79, "Ba": 1.65, "Pu": 2.05, "Cl": -0.75}, "mean_basin_volumes_Å3": {"Tl": 30.1, "Ba": 28.2, "Pu": 21.1, "Cl": 31.5}}, "structure": {"cell": {"a": 7.669, "b": 13.329, "c": 10.501, "beta": 90.01}, "sites": [["Tl", "4a", 0, 0.0001, 0], ["Ba", "4a", 0.0001, 0.3339, 0.7152], ["Pu", "4a", 0.4991, 0.1676, 0.6539], ["Cl", "4a", 0.077, 0.4919, 0.9999], ["Cl", "4a", 0.1981, 0.2151, 0.996], ["Cl", "4a", 0.2177, 0.2067, 0.5021], ["Cl", "4a", 0.2766, 0.0235, 0.7499], ["Cl", "4a", 0.3217, 0.3717, 0.2525], ["Cl", "4a", 0.3994, 0.3496, 0.7506]], "relaxed_in": "r²SCAN+U (U = 1 eV on Pu)", "starting_structure": "a calculated one from the Alexandria database"}, "ground_state": {"method": "r²SCAN+U", "program": "our DFT code", "energy_above_hull_meV_per_atom": 59, "magnetic_order": "ferromagnetic", "kind_of_order_is_decided_in_this_method": false}, "notes_on_the_results": {"notes": ["The remaining notes are on the crystal's structure and ground state.", "The crystal's relaxation moved far from the starting structure.", "The crystal's structure is within 0.1 Å of space group P31c.", "The crystal's relaxation began in space group P-31c with 18 atoms in the primitive cell, and didn't keep that symmetry.", "The ground state's moments on plutonium are the spins alone, without the orbital moments that spin–orbit coupling brings. The real moments on plutonium, and their order, may be quite different, or they may vanish.", "The magnetic order is undecided, since the lowest states are too close to rank with confidence."]}, "run_times": {"this_property": ["Our DFT code, r²SCAN+U single point with Bader charges (18 atoms, 81 k-points, spin-polarised): 2.5 min on 16 vCPUs (Intel Xeon)."]}}